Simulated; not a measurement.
{"formula": "Rb2Ag2NpSe4", "space_group": "C2/m", "property": "effective masses", "method": {"name": "r²SCAN+rVV10 without spin–orbit coupling or phonons, as the bare bands' conductivity masses, averaged over each edge's carriers at 300 K", "program": "The DFT code and BoltzTraP2 26.3.1", "known_error": "We have no test on magnets or on bands as narrow as its electrons', whose masses depend strongly on the functional, and whose real carriers often hop as small polarons."}, "notes": ["A carrier's mass is the harmonic mean over directions.", "The distance to the next band is the least at one k-point, among the states within 0.1 eV of the edge.", "The masses are averaged over magnetic domains.", "The moments are held in their order, which a real crystal may have lost at 300 K. Another order, even of nearly the same energy, can halve or double a heavy mass.", "Values are capped at 50 mₑ. A heavier mass is only rough, and the interpolation's noise can make it far too light.", "In reality an actinide's 5f bands are much changed by spin–orbit coupling and by correlation, which are left out, so the figures for any edge that is made of them are only a rough guide.", "The remaining notes are on the crystal's structure and ground state.", "A partly filled 5f shell has several states in r²SCAN, and a calculation can end in one that is up to 0.1 eV per atom above the lowest, with another gap and another ranking of the magnetic orders.", "The ground state's moments on neptunium are the spins alone, without the orbital moments that spin–orbit coupling brings. The real moments on neptunium, and their order, may be quite different, or they may vanish.", "r²SCAN puts the filled 5f levels of neptunium too high and the empty ones too low, so the real gap may be much wider than r²SCAN's.", "r²SCAN+rVV10 can choose the wrong magnetic order, or give one to a crystal that really has none."], "caution": "Some of these results are doubtful; see the notes after them.", "values": {"electron_mass_mₑ": 6.5, "electron_masses_by_direction_mₑ": {"along b": 4.7, "at 5° from the normal to the bc plane": 5.4, "at 5° from c": 16}, "electron_density_of_states_mass_mₑ": 6.4, "effective_density_of_conduction_states_at_300_K_per_cm3": 4.1e+20, "distance_to_the_next_conduction_band_of_its_spin_eV": 0.01, "hole_mass_mₑ": 1.1, "hole_masses_by_direction_mₑ": {"along b": 0.44, "along a": 3.2, "normal to the ab plane": "over 50"}, "hole_density_of_states_mass_mₑ": 2.6, "effective_density_of_valence_states_at_300_K_per_cm3": 1.1e+20, "distance_to_the_next_valence_band_of_its_spin_eV": 0.39}, "structure": {"cell": {"a": 15.424, "b": 4.244, "c": 8.103, "beta": 109.83}, "sites": [["Rb", "4i", 0.1344, 0, 0.5702], ["Ag", "4i", 0.3176, 0, 0.0171], ["Np", "2a", 0, 0, 0], ["Se", "4i", 0.1919, 0, 0.192], ["Se", "4i", 0.4888, 0, 0.2341]], "relaxed_in": "r²SCAN+rVV10", "starting_structure": "a calculated one from the Alexandria database"}, "ground_state": {"method": "r²SCAN+rVV10", "program": "dft", "energy_above_hull_meV_per_atom": 0, "magnetic_order": "antiferromagnetic"}, "notes_on_the_results": {"notes": ["Holes: 0.44 mₑ along b, 3.22 along a and 64 normal to the ab plane, with a harmonic mean of 1.15. Their density-of-states mass, with all bands and valleys, is 2.65 mₑ. At the edge's own wavevector, the next band of its spin lies 0.51 eV lower. Among the states within 0.1 eV of the edge, that vertical distance falls to about 0.39 eV.", "The gap of these bands, 0.73 eV, is well under HSE06's, 1.40, so their edges may be other states than the real ones, or have other shapes.", "The magnetic cell is twice as large as the crystal's primitive cell. That folds the bands, so the next band can be the same one, brought from another wavevector.", "A check of the slopes at some points suggests that the interpolation makes the electrons about 9% too heavy."]}, "run_times": {"this_property": ["r²SCAN+rVV10 single point with band energies, 5 runs (18 atoms, 80 k-points, spin-polarised): from 6.4 min (bands at 303 k-points) to 25 min (bands at 320 k-points) on 16 vCPUs, summing to 86 min.", "BoltzTraP2, band interpolation and Boltzmann transport (18 atoms, 10 bands, 589 irreducible k-points): 12 s on 4 vCPUs (AMD EPYC).", "Together these used 23 vCPU-hours."]}}